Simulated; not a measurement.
{"series": "Responses to fields and strains: Hf0.75Zr0.25O2 with n Ge on cation sites, in a cell of 32 formula units, stress-free", "what_changes": "the number n", "about": "These values are gathered from the members' own records, and the series may have further members that aren't given here. A pair of members is compared in the methods that have both. The methods disagree on it if two put it in opposite orders, each by more than any stated margin, and it's otherwise too close to tell if one is within that margin. Signs are counted likewise. A percentage is null where the mean size is within the margin. Agreement between methods doesn't show that they're right.", "quantities": [{"quantity": "the polar phase's mean static permittivity", "methods_and_checks": ["DFT, for one domain at 0 K, from structures that the learned potential PET-MAD proposed. Each functional has its own relaxations. Against measurements, the static permittivity of stress-free cells in r²SCAN+rVV10 had errors of −31 to +145% (8 values) in HfO2 and its alloys and −11 to +27% (6 values) in ZrO2 and its alloys."], "members": [{"member": "n = 0 (Hf24Zr8O64)", "r²SCAN+rVV10": 21.9, "r²SCAN": 22.6, "PBEsol": 23.2, "LDA": 21.9, "HSE06": 21.7}, {"member": "n = 1 (Hf23Zr8GeO64)", "r²SCAN+rVV10": 22.3, "r²SCAN": 23.1, "PBEsol": 23.6, "LDA": 22.2, "HSE06": 22.4}, {"member": "n = 2 (Hf23Zr7Ge2O64)", "r²SCAN+rVV10": 23.4, "r²SCAN": 24.5, "PBEsol": 24.6, "LDA": 22.9, "HSE06": 23.8}], "agreement": {"margin": 0.2, "all methods": {"on_each_member's_sign": {"agree": 3, "disagree": 0}, "on_each_pair's_order": {"agree": 3, "disagree": 0}}, "r²SCAN against r²SCAN+rVV10": {"on_each_member's_sign": {"agree": 3, "disagree": 0}, "on_each_pair's_order": {"agree": 3, "disagree": 0}, "mean_difference": 0.867, "mean_absolute_difference_as_percent_of_the_mean_size": 3.8, "mean_absolute_difference_in_changes_between_members_as_percent_of_their_mean_size": 26.7}, "PBEsol against r²SCAN+rVV10": {"on_each_member's_sign": {"agree": 3, "disagree": 0}, "on_each_pair's_order": {"agree": 3, "disagree": 0}, "mean_difference": 1.27, "mean_absolute_difference_as_percent_of_the_mean_size": 5.6, "mean_absolute_difference_in_changes_between_members_as_percent_of_their_mean_size": 6.7}, "LDA against r²SCAN+rVV10": {"on_each_member's_sign": {"agree": 3, "disagree": 0}, "on_each_pair's_order": {"agree": 3, "disagree": 0}, "mean_difference": -0.2, "mean_absolute_difference_as_percent_of_the_mean_size": 0.9, "mean_absolute_difference_in_changes_between_members_as_percent_of_their_mean_size": 33.3}, "HSE06 against r²SCAN+rVV10": {"on_each_member's_sign": {"agree": 3, "disagree": 0}, "on_each_pair's_order": {"agree": 3, "disagree": 0}, "mean_difference": 0.1, "mean_absolute_difference_as_percent_of_the_mean_size": 1.0, "mean_absolute_difference_in_changes_between_members_as_percent_of_their_mean_size": 40.0}}}, {"quantity": "the polar phase's e33, in C/m²", "methods_and_checks": ["DFT, for one domain at 0 K, from structures that the learned potential PET-MAD proposed. Each functional has its own relaxations. Signs are for an axis along the polarisation, as counted from the fluorite structure. This quantity wasn't checked against measurements in HfO2 or ZrO2."], "members": [{"member": "n = 0 (Hf24Zr8O64)", "r²SCAN+rVV10": -1.46, "r²SCAN": -1.32, "PBEsol": -1.39, "LDA": -1.54, "HSE06": -1.32}, {"member": "n = 1 (Hf23Zr8GeO64)", "r²SCAN+rVV10": -1.56, "r²SCAN": -1.47, "PBEsol": -1.48, "LDA": -1.61, "HSE06": -1.48}, {"member": "n = 2 (Hf23Zr7Ge2O64)", "r²SCAN+rVV10": -1.76, "r²SCAN": -1.77, "PBEsol": -1.66, "LDA": -1.7, "HSE06": -1.87}], "agreement": {"margin": 0.015, "all methods": {"on_each_member's_sign": {"agree": 3, "disagree": 0}, "on_each_pair's_order": {"agree": 3, "disagree": 0}}, "r²SCAN against r²SCAN+rVV10": {"on_each_member's_sign": {"agree": 3, "disagree": 0}, "on_each_pair's_order": {"agree": 3, "disagree": 0}, "mean_difference": 0.0733, "mean_absolute_difference_as_percent_of_the_mean_size": 5.0, "mean_absolute_difference_in_changes_between_members_as_percent_of_their_mean_size": 50.0}, "PBEsol against r²SCAN+rVV10": {"on_each_member's_sign": {"agree": 3, "disagree": 0}, "on_each_pair's_order": {"agree": 3, "disagree": 0}, "mean_difference": 0.0833, "mean_absolute_difference_as_percent_of_the_mean_size": 5.2, "mean_absolute_difference_in_changes_between_members_as_percent_of_their_mean_size": 10.0}, "LDA against r²SCAN+rVV10": {"on_each_member's_sign": {"agree": 3, "disagree": 0}, "on_each_pair's_order": {"agree": 3, "disagree": 0}, "mean_difference": -0.0233, "mean_absolute_difference_as_percent_of_the_mean_size": 4.0, "mean_absolute_difference_in_changes_between_members_as_percent_of_their_mean_size": 46.7}, "HSE06 against r²SCAN+rVV10": {"on_each_member's_sign": {"agree": 3, "disagree": 0}, "on_each_pair's_order": {"agree": 3, "disagree": 0}, "mean_difference": 0.0367, "mean_absolute_difference_as_percent_of_the_mean_size": 6.9, "mean_absolute_difference_in_changes_between_members_as_percent_of_their_mean_size": 83.3}}}, {"quantity": "the polar phase's d33 with its plane clamped, in pm/V", "methods_and_checks": ["DFT, for one domain at 0 K, from structures that the learned potential PET-MAD proposed. Each functional has its own relaxations. Signs are for an axis along the polarisation, as counted from the fluorite structure. This quantity wasn't checked against measurements in HfO2 or ZrO2."], "members": [{"member": "n = 0 (Hf24Zr8O64)", "r²SCAN+rVV10": -3.64, "r²SCAN": -3.28, "PBEsol": -3.61, "LDA": -3.89, "HSE06": -3.21}, {"member": "n = 1 (Hf23Zr8GeO64)", "r²SCAN+rVV10": -3.93, "r²SCAN": -3.69, "PBEsol": -3.89, "LDA": -4.07, "HSE06": -3.66}, {"member": "n = 2 (Hf23Zr7Ge2O64)", "note": "Its own record lists a doubt. The polar phase's softest strain has a modulus of 68 GPa in r²SCAN+rVV10, 55 GPa in r²SCAN, 65 GPa in PBEsol, 80 GPa in LDA and 48 GPa in HSE06, so the constants d that involve it are uncertain.", "r²SCAN+rVV10": -4.46, "r²SCAN": -4.55, "PBEsol": -4.37, "LDA": -4.29, "HSE06": -4.8}], "agreement": {"margin": 0.05, "all methods": {"on_each_member's_sign": {"agree": 3, "disagree": 0}, "on_each_pair's_order": {"agree": 3, "disagree": 0}}, "r²SCAN against r²SCAN+rVV10": {"on_each_member's_sign": {"agree": 3, "disagree": 0}, "on_each_pair's_order": {"agree": 3, "disagree": 0}, "mean_difference": 0.17, "mean_absolute_difference_as_percent_of_the_mean_size": 5.7, "mean_absolute_difference_in_changes_between_members_as_percent_of_their_mean_size": 54.9}, "PBEsol against r²SCAN+rVV10": {"on_each_member's_sign": {"agree": 3, "disagree": 0}, "on_each_pair's_order": {"agree": 3, "disagree": 0}, "mean_difference": 0.0533, "mean_absolute_difference_as_percent_of_the_mean_size": 1.3, "mean_absolute_difference_in_changes_between_members_as_percent_of_their_mean_size": 7.3}, "LDA against r²SCAN+rVV10": {"on_each_member's_sign": {"agree": 3, "disagree": 0}, "on_each_pair's_order": {"agree": 3, "disagree": 0}, "mean_difference": -0.0733, "mean_absolute_difference_as_percent_of_the_mean_size": 4.7, "mean_absolute_difference_in_changes_between_members_as_percent_of_their_mean_size": 51.2}, "HSE06 against r²SCAN+rVV10": {"on_each_member's_sign": {"agree": 3, "disagree": 0}, "on_each_pair's_order": {"agree": 3, "disagree": 0}, "mean_difference": 0.12, "mean_absolute_difference_as_percent_of_the_mean_size": 8.6, "mean_absolute_difference_in_changes_between_members_as_percent_of_their_mean_size": 93.9}}}, {"quantity": "the tetragonal phase's mean static permittivity", "methods_and_checks": ["DFT, for one domain at 0 K, from structures that the learned potential PET-MAD proposed. Each functional has its own relaxations. Against measurements, the static permittivity of stress-free cells in r²SCAN+rVV10 had errors of −31 to +145% (8 values) in HfO2 and its alloys and −11 to +27% (6 values) in ZrO2 and its alloys."], "members": [{"member": "n = 0 (Hf24Zr8O64)", "r²SCAN+rVV10": 68.9, "r²SCAN": 96.3, "PBEsol": 72.9, "LDA": 50.6, "HSE06": 71.1}, {"member": "n = 1 (Hf23Zr8GeO64)", "r²SCAN+rVV10": 60.4, "r²SCAN": 93.9, "PBEsol": 60.9, "LDA": 42.0, "HSE06": 65.2}, {"member": "n = 2 (Hf23Zr7Ge2O64)", "note": "In r²SCAN+rVV10, r²SCAN, PBEsol and HSE06 the tetragonal cell has distorted with the cell's own period, and only 70% of the Hf and Zr that could have eight bonds keep them. That can halve its permittivity. The other methods are in a less distorted form. In r²SCAN+rVV10 the tetragonal cell would deform if it were wholly free, so its permittivity is only that of a held cell. The other methods weren't tested for that.", "PBEsol": 47.2, "LDA": 42.7, "HSE06": 41.9}]}, {"quantity": "the monoclinic phase's mean static permittivity", "methods_and_checks": ["DFT, for one domain at 0 K, from structures that the learned potential PET-MAD proposed. Each functional has its own relaxations. Against measurements, the static permittivity of stress-free cells in r²SCAN+rVV10 had errors of −31 to +145% (8 values) in HfO2 and its alloys and −11 to +27% (6 values) in ZrO2 and its alloys."], "members": [{"member": "n = 0 (Hf24Zr8O64)", "r²SCAN+rVV10": 17.9, "r²SCAN": 18.2, "PBEsol": 18.8, "LDA": 18.0, "HSE06": 17.5}, {"member": "n = 1 (Hf23Zr8GeO64)", "r²SCAN+rVV10": 18.0, "r²SCAN": 18.4, "PBEsol": 18.9, "LDA": 18.0, "HSE06": 17.8}, {"member": "n = 2 (Hf23Zr7Ge2O64)", "r²SCAN+rVV10": 18.1, "r²SCAN": 18.6, "PBEsol": 18.9, "LDA": 18.0, "HSE06": 18.1}], "agreement": {"margin": 0.2, "all methods": {"on_each_member's_sign": {"agree": 3, "disagree": 0}, "on_each_pair's_order": {"agree": 0, "disagree": 0, "too_close_to_tell": 3}}, "r²SCAN against r²SCAN+rVV10": {"on_each_member's_sign": {"agree": 3, "disagree": 0}, "on_each_pair's_order": {"agree": 0, "disagree": 0, "too_close_to_tell": 3}, "mean_difference": 0.4, "mean_absolute_difference_as_percent_of_the_mean_size": 2.2, "mean_absolute_difference_in_changes_between_members_as_percent_of_their_mean_size": null}, "PBEsol against r²SCAN+rVV10": {"on_each_member's_sign": {"agree": 3, "disagree": 0}, "on_each_pair's_order": {"agree": 0, "disagree": 0, "too_close_to_tell": 3}, "mean_difference": 0.867, "mean_absolute_difference_as_percent_of_the_mean_size": 4.8, "mean_absolute_difference_in_changes_between_members_as_percent_of_their_mean_size": null}, "LDA against r²SCAN+rVV10": {"on_each_member's_sign": {"agree": 3, "disagree": 0}, "on_each_pair's_order": {"agree": 0, "disagree": 0, "too_close_to_tell": 3}, "mean_difference": 0.0, "mean_absolute_difference_as_percent_of_the_mean_size": 0.4, "mean_absolute_difference_in_changes_between_members_as_percent_of_their_mean_size": null}, "HSE06 against r²SCAN+rVV10": {"on_each_member's_sign": {"agree": 3, "disagree": 0}, "on_each_pair's_order": {"agree": 0, "disagree": 0, "too_close_to_tell": 3}, "mean_difference": -0.2, "mean_absolute_difference_as_percent_of_the_mean_size": 1.1, "mean_absolute_difference_in_changes_between_members_as_percent_of_their_mean_size": null}}}]}